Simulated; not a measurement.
{"material": "amorphous Hf₀.₇P₀.₃O₂.₁₅ on GaN", "family": "amorphous insulators on GaN and silicon carbide", "design": {"channel": "GaN", "host": "Hf", "guest": "P", "share": 0.3, "nitrogen": 0}, "what": "band alignment of amorphous Hf₀.₇P₀.₃O₂.₁₅ on GaN(0001)", "method": "The line-up is the mean of 10 stacks in r²SCAN, and the insulator's edges are the median of 6 vibrating cells in dielectric-dependent PBE0. All were quenched with the learned potential PET-MAD. The channel's edges are HSE06's, with spin–orbit coupling. The code is our DFT code, but for the channel's lattice and spin–orbit shift and the permittivity, which are VASP's. The interfaces are abrupt, with no interlayer. A stack has a gap if r²SCAN gives it over 0.3 eV at its one k-point. The others are averaged in, and the barriers are unsound if they are the majority. The optical permittivity is from r²SCAN in VASP.", "check_against_measurements": {"summary": "Barriers for holes were compared with 18 photoemission values from three groups, mostly of simple oxides on GaN. A change of insulator within one group's values was 0.63 eV off, against 1.03 eV for predicting no change, but among the metal oxides alone it was hardly better than predicting no change. Barriers for electrons failed the same check (1.6 eV off, no better than no change), and oxynitrides, the interface's own dipole and the other properties are unchecked.", "properties": {"barrier for holes": {"bar": "missed, with an error in a change of 0.63 eV, where 0.5 was allowed and predicting no change gives 1.03", "least_change_taken_as_resolved": "0.65 eV"}}, "failed": {"barrier for electrons": "an error in a change of 1.63 eV, against a bar of 0.50 and 1.60 for predicting no change"}}, "known_limit": "Against 12 measured cases on GaN and SiC, ten of this method's conduction edges were within about 0.8 eV, as often high as low. MgO's was about 3 eV too low, and that of an oxide of Al and Ti 1.5 eV too high. So a change in the barrier for electrons between insulators was no better than predicting none.", "caveats": ["By our own rule, a cell is partly crystallised if its cations' strongest Bragg peak is over half a perfect crystal's. Glassy ones have 0.15 to 0.4 of it, and some lie between.", "The hybrid's gaps of these glasses can miss those of real films by about 2 eV either way. Silica's is 9.9 eV against a measured 8.9 (Afanas'ev and Stesmans, 2000), and MgO's barriers on GaN are 2.3 eV for holes and 0.1 for electrons, against a measured 1.2 and 2.8 (Supardan and colleagues, 2019)."], "against_photoemission": "This very pair wasn't compared. In the check's HfO₂ on GaN, the barrier for holes is 0.31 eV above the median of 2 series of measurements (whose values span 1.3 eV). This design may miss by another amount.", "percent_of_stacks_with_a_gap": 100.0, "channel_gap_ev": 3.154, "values": {"electron_barrier_ev": 2.552, "hole_barrier_ev": 1.511, "insulator_gap_ev": 7.217, "density_g_cm3": 6.119, "optical_permittivity": 3.166}, "standard_errors_of_sampling": {"electron_barrier_ev": 0.178, "hole_barrier_ev": 0.176, "insulator_gap_ev": 0.223, "density_g_cm3": 0.124, "optical_permittivity": 0.048}, "partly_crystallised_but_counted_with_the_rest": {"stacks": "0 of 10", "cells_of_the_glass": "0 of 6"}, "definitions": "The barrier for holes is the channel's valence edge less the insulator's, and that for electrons is the insulator's conduction edge less the channel's. By our own rule, the glass's valence edge passes over one filled level for every 20 anions, which in oxides usually puts it 0.2 to 0.7 eV under the highest, and with nitrogen can put it further. Its conduction edge passes over up to as many empty levels that are spread over fewer than ten atoms.", "run_times": ["r²SCAN and HSE06 on the channel's crystal in our DFT code (4 atoms): 11 s on 16 vCPUs (Intel Xeon).", "melt, quench and vibrations of the glass with PET-MAD, 6 runs (104 atoms): 1,582 to 1,997 s each on 4 vCPUs (AMD EPYC).", "r²SCAN relaxation of the glass in our DFT code, 6 runs (104 atoms): 281 to 667 s each on 16 vCPUs (AMD EPYC, Intel Xeon).", "levels of the glass in our DFT code, once with HSE06 and twice with dielectric-dependent PBE0, 6 runs (104 atoms): 395 to 1,050 s each on 16 vCPUs (AMD EPYC, Intel Xeon).", "melt and quench of the insulator on the channel with PET-MAD, 10 runs (284 atoms): 604 to 2,083 s each on 16 vCPUs (AMD EPYC, Intel Xeon).", "r²SCAN relaxation of the stack in our DFT code, 10 runs (374 atoms): 382 to 933 s each on 16 vCPUs (AMD EPYC, Intel Xeon)."]}